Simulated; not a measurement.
{"formula": "AgInSeS", "space_group": "I2_12_12_1", "property": "lattice thermal conductivity", "of": {"temperature_K": 600}, "method": {"name": "the phonons' Boltzmann equation by relaxation times, with three-phonon and isotope scattering, and wave-like tunnelling between branches, on forces from r²SCAN+rVV10", "program": "The DFT code and phono3py 4.13, with our own scripts for the force constants", "known_error": "In our tests near 300 K, some in PBEsol, crystals that were too anharmonic for this method or had imaginary modes came out at 0.3 to 4 times the measured value."}, "notes": ["Se and S are ordered here on sites with like surroundings, over which a real sample may mix them at random. The conductivity is the ordered model's. Scattering by disorder is left out, so the disordered alloy's may be several times lower, above all where it mixes unlike masses.", "Wavevectors q are in the reciprocal axes of the conventional cell.", "The remaining notes are on the crystal's structure and ground state.", "r²SCAN+rVV10 puts Cu's and Ag's filled d levels too high, so such a compound's gap is typically 0.6 to 1.1 eV too narrow, and can close."], "caution": "Some of these results are doubtful; see the notes after them.", "values": {"conductivity_W_per_m_K": null}, "structure": {"cell": {"a": 5.875, "b": 6.081, "c": 11.544}, "sites": [["Ag", "4c", 0, 0.25, 0.1054], ["In", "4c", 0, 0.25, 0.6253], ["Se", "4a", 0.757, 0, 0.25], ["S", "4b", 0.25, 0.9792, 0]], "relaxed_in": "r²SCAN+rVV10", "starting_structure": "a calculated one from the Materials Project"}, "ground_state": {"method": "r²SCAN+rVV10", "program": "dft", "energy_above_hull_meV_per_atom": 5, "magnetic_order": "none"}, "notes_on_the_results": {"notes": ["The conductivity isn't settled, since the fitted force constants give imaginary phonons, among them one of 7i cm⁻¹ at q = (0, 0, 1/6) (in the Brillouin zone of I2_12_12_1), with 63% of its kinetic energy on Ag, 21% on Se and 13% on In, which may be the fit's error or a real instability.", "With the imaginary modes simply left out, phono3py gives 0.43 W/(m K) at 600 K, as a mean over directions, with principal values from 0.34 to 0.51. That is by relaxation times and tunnelling, and without four-phonon scattering. It may be far off, and counts as no value. In our test in DFT, five real crystals with modes of up to 110i cm⁻¹ came out at 0.3 to 1.9 times their measured conductivities.", "In its harmonic spectrum, by frozen waves, a mode at Γ or on the zone's boundary is too soft, beside the calculation's noise, to be sure of its frequency or that it's real."]}, "run_times": {"this_property": ["Drawing of randomly displaced supercells: 1 s on 4 vCPUs (AMD EPYC).", "r²SCAN+rVV10 single point, 142 runs: from 8 s (32 atoms, 2×2×2 k-mesh) to 30 s (40 atoms, 9 k-points) on 16 vCPUs, summing to 32 min.", "r²SCAN+rVV10 single point, 40 runs (24 atoms): from 14 s (9 k-points) to 25 s (12 k-points) on 4 vCPUs (AMD EPYC), summing to 14 min.", "r²SCAN DFPT permittivity and Born charges with their ground state (8 atoms, 200 k-points, further k-points of its own for the field's response): 53 s on 16 vCPUs (AMD EPYC).", "phono3py, harmonic phonons, after a fit of force constants to given forces (8 atoms, 1,210 q-points): 49 s on 16 vCPUs (AMD EPYC).", "phono3py, phonon Boltzmann transport by relaxation times with three-phonon scattering, after a fit of force constants to given forces (8 atoms, 1,210 q-points): 2.2 min on 16 vCPUs (AMD EPYC).", "Together these used 10 vCPU-hours."]}}